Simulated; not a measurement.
{"film": "amorphous InGaZnO₄", "defect": "an oxygen vacancy", "method": "Plane-wave PAW DFT in VASP 6.6.1, with the potentials In_d, Ga_d_GW, Zn, O and H, at 450 eV, in a periodic amorphous cell of about 72 metal atoms, made self-consistent at the one k-point (¼, ¼, ¼). Each run begins with a rough one in PBEsol, which in a charged cell gives a BRMIX warning, as it starts from neutral atoms. Every run is a single point at a structure that r²SCAN relaxed in our DFT code, in a cell that a learned potential had quenched. A defect's structure is a minimum from a search about one site. It needn't be the lowest there, nor its charge the stable one. The cell has one defect for about 100 O, and a uniform background cancels any charge. Its O are matched to the perfect film's by the least movement, which also names any vacant site, and a distance from the defect is from the nearest of that site and its H. r²SCAN and LAK are meta-GGAs, and HSE06 is a screened hybrid. A hyperfine coupling, as ESR or ENDOR sees it, is between the cell's one unpaired electron and a nucleus, with the atoms at rest, scalar relativity and no spin–orbit coupling. It has an isotropic (Fermi contact) part and a dipolar one, and its principal values include both. The core's polarisation is included for O, and left out for the metals. The nuclear g-factors are 5.586 for ¹H, −0.758 for ¹⁷O, 1.231 for ¹¹⁵In, 1.344 for ⁶⁹Ga and 0.350 for ⁶⁷Zn, from PySCF's table. An atom's spin is that within its own sphere, so the atoms' spins add up to less than one, and H's small sphere holds only about 37% of a neutral H atom's. The spread is the share of the atoms over which the spin lies, by the participation ratio of their spins' sizes. The pattern's standard deviation is that in field of all the ESR lines together, resolved splittings included, from the couplings of all the cell's In, Ga and H, taken as those isotopes, over all directions, at a g of 2 and in a much greater field. It isn't one line's width, and where one nucleus gives most of it, ESR may see separate lines. In, Ga and Zn count as bonded to O within 2.65, 2.35 and 2.5 Å, and to H within 2.45, 2.2 and 2.25, and H to O within 1.3.", "film's_making": "The film is modelled by 8 cubic, periodic and stoichiometric cells of 168 atoms, with no surface and no hydrogen of their own. A learned potential cooled each from a melt, at 10 K/ps from 1,900 to 700 K, at no pressure. r²SCAN relaxed the cells to zero pressure, though a cube keeps a shear stress of about 1 GPa, and aged them: it put a vacancy (neutral, and +2) or a proton at each O, or a hydride beside each metal atom, relaxed, undid that and relaxed again, and kept any form that was over 0.04 eV lower with no O–O or metal–metal bond. A wider search can still find lower ones. A sputtered or ALD film isn't made so, and its structure may differ.", "known_errors": "Such a form is almost never the stable one, and many sites have none. Of about 2,100, 99% lay over the mean of the two neighbouring charges in HSE06, and a neutral H atom by 1.7 to 3.2 eV. In eight small radicals in r²SCAN, each element's largest principal values were on average within 3% of those of PySCF with all electrons. In another, whose spin lies in a p orbital of O, r²SCAN's isotropic part there was 50% too large, and HSE06's 4%. At a Zn with spin in its d shell, the core's term that is left out can exceed the isotropic coupling. In six defects' cells in r²SCAN, four k-points moved the largest isotropic coupling by at most 3%, though in three the gap closed, so a larger cell, which wasn't tried, might not hold the electron so. LAK's and HSE06's values are at r²SCAN's structure, and would differ at their own. No second code has repeated a film.", "lab_check": "Against the largest principal values at ten nuclei, of interstitial Zn in ZnSe, H in CaF₂, muonium in MgO and the radicals ZnH, GaO and InO, HSE06's median miss was 5%, with eight within 30%, which passes our bars of 15% and three quarters. r²SCAN's was 5%, and LAK's 6%. But the only Ga and In among them, in GaO and InO, were 46 and 68% too small in HSE06, 30 and 44% in r²SCAN, and 10 and 12% in LAK. We found no measured coupling of a vacancy, or in a film.", "series": "Hyperfine couplings: oxygen vacancies in amorphous InGaZnO₄", "cell": {"name": "cell 6, site 161", "atoms_with_no_defect": "In24 Ga24 Zn24 O96", "side_Å": 12.75, "film's_density_g/cm³": 5.84}, "charge": "+1", "metals_about_the_vacant_site_in_the_perfect_film": "InGa3", "atoms_within_4_Å_of_the_defect_or_described_below,_by_their_numbers_in_this_cell,_xyz_in_Å": "the vacant site: 0.00 0.00 0.00; Ga 42: -1.67 1.18 -0.06; Ga 28: 0.65 -1.38 -1.77; O 140: -0.05 -2.34 -0.29; O 95: 2.13 -0.77 -0.73; Ga 35: -0.12 -1.88 1.50; In 22: 2.27 1.05 0.29; O 103: -2.78 -0.32 -0.37; O 147: -0.31 -0.52 2.83; O 142: -1.79 1.61 1.72; O 104: -1.14 -1.11 -2.66; O 125: 1.09 2.21 1.94; O 150: 1.64 2.62 -0.95; O 97: 1.23 0.00 -3.16; O 128: -1.85 -2.49 1.70; O 135: 2.82 0.00 2.17; Ga 31: -2.86 -0.77 -2.14; O 101: -2.45 2.52 -1.06; O 96: 1.36 -2.62 2.29; In 13: -0.50 1.63 3.45; Zn 58: -1.57 -3.57 -0.17; In 4: 1.59 2.15 -2.96; In 23: -3.73 1.70 2.43", "about_this_form": ["In r²SCAN this form's highest filled level lies over the conduction edge or within 0.6 eV of it, so in a larger cell the band may take its electrons."], "electrons": "one more than O²⁻, OH⁻, H⁻ and H₂ need", "spin's_spread": {"r²SCAN": 0.035, "LAK": 0.036, "HSE06": 0.028}, "atom_with_the_most_spin_in_its_sphere": {"r²SCAN": "Ga 42", "LAK": "Ga 42", "HSE06": "Ga 42"}, "nuclei,_which_are_any_H_and_the_atoms_with_the_most_spin_or_contact_density": [{"nucleus": "⁶⁹Ga of atom 42", "neighbours": "O at 1.83, 1.85 and 1.89 Å; nearest metal Ga at 3.10 Å", "from_the_defect_Å": 2.04, "in_the_perfect_film": "O at 1.83, 1.85, 1.88 and 1.89 Å; nearest metal Ga at 3.08 Å", "moved_from_there_Å": 0.21, "spin_in_s,_p_and_d": {"r²SCAN": "0.120 0.102 0.003", "LAK": "0.125 0.101 0.002", "HSE06": "0.126 0.105 0.006"}, "isotropic_coupling_MHz": {"r²SCAN": 2337, "LAK": 2467, "HSE06": 2429}, "principal_values_MHz": {"r²SCAN": [2273, 2274, 2465], "LAK": [2397, 2398, 2606], "HSE06": [2361, 2362, 2563]}}, {"nucleus": "¹⁷O of atom 101", "neighbours_(and_how_many_O_each_metal_has)": "Ga at 1.83 Å (4 O), Ga at 1.85 Å (3 O), Zn at 2.09 Å (5 O)", "from_the_defect_Å": 3.67, "in_the_perfect_film": "Ga at 1.82 Å (4 O), Ga at 1.85 Å (4 O), Zn at 2.20 Å (5 O)", "moved_from_there_Å": 0.29, "spin_in_s,_p_and_d": {"r²SCAN": "0.006 0.041 0.000", "LAK": "0.006 0.047 0.000", "HSE06": "0.006 0.041 0.000"}, "isotropic_coupling_MHz": {"r²SCAN": -53.3, "LAK": -55.2, "HSE06": -54.2}, "principal_values_MHz": {"r²SCAN": [-44.9, -45.2, -70.0], "LAK": [-46.4, -46.5, -72.6], "HSE06": [-45.4, -46.0, -71.2]}}, {"nucleus": "¹⁷O of atom 103", "neighbours_(and_how_many_O_each_metal_has)": "Ga at 1.84 Å (4 O), Ga at 1.89 Å (3 O), Zn at 1.92 Å (5 O)", "from_the_defect_Å": 2.82, "in_the_perfect_film": "Ga at 1.83 Å (4 O), Ga at 1.88 Å (4 O), Zn at 1.91 Å (5 O)", "moved_from_there_Å": 0.1, "spin_in_s,_p_and_d": {"r²SCAN": "0.007 0.036 0.000", "LAK": "0.007 0.039 0.000", "HSE06": "0.007 0.036 0.000"}, "isotropic_coupling_MHz": {"r²SCAN": -61.8, "LAK": -63.3, "HSE06": -65.7}, "principal_values_MHz": {"r²SCAN": [-54.2, -54.5, -76.7], "LAK": [-55.7, -55.8, -78.6], "HSE06": [-57.7, -58.2, -81.1]}}, {"nucleus": "¹¹⁵In of atom 23", "neighbours": "O at 2.07, 2.11, 2.12, 2.15 and 2.24 Å; nearest metal Zn at 3.02 Å", "from_the_defect_Å": 4.77, "in_the_perfect_film": "O at 2.05, 2.11, 2.12, 2.14 and 2.27 Å; nearest metal Zn at 3.02 Å", "moved_from_there_Å": 0.03, "spin_in_s,_p_and_d": {"r²SCAN": "0.010 0.002 0.000", "LAK": "0.009 0.002 0.000", "HSE06": "0.010 0.002 0.000"}, "isotropic_coupling_MHz": {"r²SCAN": 315, "LAK": 264, "HSE06": 279}, "principal_values_MHz": {"r²SCAN": [312, 313, 319], "LAK": [261, 262, 269], "HSE06": [277, 277, 285]}}, {"nucleus": "¹¹⁵In of atom 22", "neighbours": "O at 2.10, 2.10, 2.12, 2.22 and 2.33 Å; nearest metal Zn at 2.95 Å", "from_the_defect_Å": 2.51, "in_the_perfect_film": "O at 2.12, 2.12, 2.19, 2.23, 2.36 and 2.43 Å; nearest metal Zn at 3.00 Å", "moved_from_there_Å": 0.16, "spin_in_s,_p_and_d": {"r²SCAN": "0.004 0.001 0.001", "LAK": "0.003 0.000 0.001", "HSE06": "0.004 0.002 0.001"}, "isotropic_coupling_MHz": {"r²SCAN": 120, "LAK": 84, "HSE06": 121}, "principal_values_MHz": {"r²SCAN": [117, 117, 126], "LAK": [81, 82, 90], "HSE06": [117, 118, 129]}}, {"nucleus": "¹¹⁵In of atom 13", "neighbours": "O at 2.14, 2.16, 2.24, 2.27, 2.32 and 2.35 Å; nearest metal Zn at 3.15 Å", "from_the_defect_Å": 3.85, "in_the_perfect_film": "O at 2.14, 2.17, 2.18, 2.25, 2.36 and 2.38 Å; nearest metal Zn at 3.18 Å", "moved_from_there_Å": 0.04, "spin_in_s,_p_and_d": {"r²SCAN": "0.003 0.000 0.000", "LAK": "0.002 0.000 0.000", "HSE06": "0.003 0.000 0.000"}, "isotropic_coupling_MHz": {"r²SCAN": 93.1, "LAK": 66.6, "HSE06": 86.1}, "principal_values_MHz": {"r²SCAN": [92.5, 93.0, 93.8], "LAK": [65.9, 66.5, 67.2], "HSE06": [85.5, 86.0, 87.0]}}], "ESR_pattern's_standard_deviation_mT": {"whole": {"r²SCAN": 101.3, "LAK": 103.6, "HSE06": 103.0}, "without_the_nucleus_that_adds_most": {"r²SCAN": 39.2, "LAK": 31.7, "HSE06": 34.6}}, "run_times": ["r²SCAN single point with spin, and hyperfine couplings, in VASP (167 atoms): 2,071 s on 16 vCPUs (AMD EPYC).", "LAK single point with spin, and hyperfine couplings, in VASP (167 atoms): 2,278 s on 16 vCPUs (AMD EPYC).", "HSE06 single point with spin, and hyperfine couplings, in VASP (167 atoms): 3,397 s on 32 vCPUs (AMD EPYC)."]}